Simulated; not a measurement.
{"formula": "YPd2Ag", "space_group": "P4/mmm", "property": "relaxed structure and formation energy", "method": {"name": "r²SCAN", "program": "dft", "known_error": "On alloys and other crystals with few anions or none in our tests, it missed measured formation enthalpies by 0.05 eV per atom and volumes by 1.5% on average. Its competing phases and elements may have used any of our builds. Put on one zero, their energies agreed within 0.13 meV per atom in nine of ten, but about one magnetic run in fifty ended in another state."}, "notes": ["A learned potential took the relaxation's first steps, and DFT finished it. No distortion of lower symmetry was looked for, except any that an order of spins or orbitals brings, so the crystal may be unstable against one.", "The hull is built from a list of measured and predicted phases of these elements, in the same method. Most of those were relaxed by a learned potential and then loosely by DFT, which in a few left the potential's cell as it was.", "In our tests the cohesive energies of 22 transition metals missed by 0.4 eV per atom on average, and a compound carries its elements' errors in proportion.", "The states at the Fermi level are averaged over about 0.1 eV.", "The formation energy is relative to hcp Y (ferromagnetic in r²SCAN, unlike the real metal; the moments lower that metal by about 40 meV per Y atom), fcc Pd (ferromagnetic in r²SCAN, unlike the real metal; the moments lower that metal by about 10 meV per Pd atom) and fcc Ag.", "Our list of phases has no other structure of this formula, so none was compared."], "structure": {"cell": {"a": 4.28, "c": 3.911}, "sites": [["Y", "1a", 0, 0, 0], ["Pd", "2e", 0, 0.5, 0.5], ["Ag", "1c", 0.5, 0.5, 0]], "relaxed_in": "r²SCAN", "before_relaxation": {"source": "a calculated one from the Alexandria database", "space_group": "P4/mmm", "cell": {"a": 4.328, "c": 3.933}, "sites": [["Y", "1a", 0, 0, 0], ["Pd", "2e", 0, 0.5, 0.5], ["Ag", "1c", 0.5, 0.5, 0]]}}, "values": {"formation_energy_eV_per_atom": -0.681, "energy_above_hull_meV_per_atom": 34, "cohesive_energy_eV_per_atom": 4.48, "band_gap_eV": 0.0, "states_at_fermi_level_per_eV_per_atom": 0.45, "unenhanced_sommerfeld_coefficient_mJ_per_K2_per_mol_of_atoms": 1.05, "density_g_per_cm3": 9.5, "volume_Å3_per_atom": 17.91, "magnetic_order": "none", "dimensions_of_bonding": 3, "is_polar": false, "nearest_neighbours_Å": {"Pd–Ag": 2.9, "Y–Pd": 2.9}, "neighbours": {"Y": "8 Pd at 2.90 Å and 4 Ag at 3.03 Å [cuboctahedron]", "Pd": "4 Y at 2.90 Å, 4 Ag at 2.90 Å and 4 Pd at 3.03 Å [cuboctahedron]", "Ag": "8 Pd at 2.90 Å and 4 Y at 3.03 Å [cuboctahedron]"}, "shortest_distances_of_other_pairs_Å": {"Y–Y": 3.91, "Ag–Ag": 3.91}, "lowest_mixture_of_other_formulas": [{"formula": "Y2Pd5Ag", "space_group": "Pbam", "share_of_atoms": 0.763, "formation_energy_eV_per_atom": -0.826, "structure_is_by_analogy": true}, {"formula": "Y14Ag51", "space_group": "P-6", "share_of_atoms": 0.168, "formation_energy_eV_per_atom": -0.239, "structure_is_from": "the Materials Project"}, {"formula": "YPdAg", "space_group": "Cmcm", "share_of_atoms": 0.07, "formation_energy_eV_per_atom": -0.641, "structure_is_from": "Alexandria"}], "energy_above_that_mixture_meV_per_atom": 34}, "notes_on_the_results": {"notes": ["No lower state came from starting with parallel spins."]}, "run_times": {"relaxation_and_ground_state": ["The learned potential PET-MAD, first guess at the structure, which DFT may not use (4 atoms): 15 s on 4 vCPUs (AMD EPYC).", "r²SCAN single point, 4 runs (4 atoms): from 6 s to 7 s (both of those: 432 k-points, spin-polarised, light settings) on 4 vCPUs (AMD EPYC), summing to 26 s.", "r²SCAN relaxation (4 atoms, 500 k-points, 5 steps): 12 s on 4 vCPUs (AMD EPYC).", "r²SCAN relaxation (4 atoms, 2,904 k-points, 6 steps): 15 s on 16 vCPUs (AMD EPYC).", "r²SCAN single point with band energies (4 atoms, 588 k-points, bands at 283 k-points): 11 s on 4 vCPUs (AMD EPYC).", "Together these used 8.3 vCPU-minutes."]}}